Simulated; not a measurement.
{"title": "HF splitting its H–F bond, from starts over Ga and N, on bare GaN(10-10)", "sort": "an etchant's dissociation", "process": "chemical etching, by neutral molecules or atoms in a vacuum, with no ions, light or solvent", "equation": "the surface + HF(g) → F (on 1 Ga) + H (on 1 N)", "notation": "A star marks an atom that is bound to the rest of the solid, a dot a dangling bond, and (g) one molecule or atom in the gas.", "surface": "bare GaN(10-10).", "molecules": ["HF, hydrogen fluoride"], "series": [{"series": "A molecule parts over two of the surface's atoms (the proton's relay: none; the surface: bare GaN(10-10); the atoms to which its halves are drawn: Ga and N)", "what_changes": "the etchant", "here": "HF"}, {"series": "A molecule parts over two of the surface's atoms (the etchant: HF; the proton's relay: none; the atoms to which its halves are drawn: a cation and N)", "what_changes": "the surface and its site", "here": "bare GaN(10-10); Ga and N"}, {"series": "A molecule parts over two of the surface's atoms (the etchant: HF; the proton's relay: none; the surface: bare GaN(10-10); the atoms to which its halves are drawn: Ga and N; the earlier steps' gas: HF)", "what_changes": "the number of earlier steps on that atom", "here": "0"}], "method": {"slab": "The slab was cut from the bulk crystal, with 4 bilayers and a bare, relaxed back. The lowest 2 are held. For this record DFT relaxed all but the 48 held atoms of the slab's 96 (Ga₄₈N₄₈), in a periodic cell of 10.85 by 10.35 Å at 118° (0.99 nm²) that is 25 Å high. The cell's sides and the held atoms' places were set beforehand, with our DFT code, another plane-wave PAW code.", "dft": "Plane-wave PAW DFT in VASP 6.6.1, with a cutoff of 500 eV, the Γ point alone, Gaussian smearing of 0.01 eV and a dipole correction. Each gas is one molecule in a box, at the same cutoff. The PAW datasets are VASP's F_GW_new, Ga_d, H_GW and N_GW_new, whose projectors are applied in real space on slabs. Structures were converged on r²SCAN+rVV10's own forces, to 0.03 eV/Å unless a doubt says otherwise, by our optimiser, in which a learned potential only chooses the next point. Each energy is then a single point from a fresh start, with its total moment held at a whole number. Where a closed shell on a slab had orbitals that polarise easily, or a narrow gap, a start with opposed moments was tried too, and a triplet if that won, if the gap was narrow or, in r²SCAN+rVV10, if one atom had filled and empty levels close together. A molecule with a small gap was tried at other total moments. Other methods began from r²SCAN+rVV10's moments, and on a slab kept an open shell's total. The lowest state is given, and that search can miss a lower one. The values in HSE06-D3(BJ), rev-vdW-DF2 and RPBE are such single points on r²SCAN+rVV10's structures, and not those methods' own minima or saddles. RPBE has no dispersion term, so can put a state that dispersion binds, as it does a large adsorbed molecule, far too high. Short launches in RPBE start each run, seed its spins, and print the charges of r²SCAN+rVV10's orbitals, which they then hold still. Their energies and forces, of which VASP can warn, aren't used. HSE06's exact exchange is on VASP's coarser grid (PRECFOCK = Fast), which by an estimate puts about 1% of such cases off by 0.02 to 0.05 eV, or over 10% of a small value.", "search": "Paths were searched with the potential PET-MAD (PET-MAD-S 1.6, learned from r²SCAN without spin), with D3(BJ) added. From 4 choices of reacting atoms it relaxed 80 poses with the bonds half made, tried to climb from 4 of them to saddles, and drove the bonds from 10 other starts, and found 10 paths, repeats included. The choices were of these sorts: over two bonded atoms; over two atoms that aren't bonded. One of the lowest paths was then tried in DFT. A lower path, or another reaction altogether, may exist. Any barrier between the gas and the path's start wasn't searched for in DFT. Beside those counts, a second search from 24 new starts, with another learned potential, offered DFT no further path.", "zero_point_terms": "They are harmonic, from the vibrations of 10 atoms at and around the reacting bonds, with all the others held. DFT's are from central differences of 0.03 Å, which soften the turning of an X–H, so that a free H₂'s or HF's reads up to about 200i cm⁻¹. "}, "known_errors": ["This sort of step hasn't been checked against measurements. Where 17 saddles from the same search were set against experiments, mostly for small molecules on silicon and metals, r²SCAN+rVV10's energy from the gas was off by 0.38 eV on average (70% of their mean size), and too low in 16. These checks, and any counts of repeated searches, are from calculations in our DFT code, another code. The quickest 26 of 28 steps that were searched afresh in both codes had the same sort of outcome, though in one a search found only a part of the path. Their r²SCAN+rVV10 barriers and other energies differed by a mean 0.018 eV (under 2%), and by at most 0.05 eV but for two reaction energies (0.13 and 0.28 eV), whose searches probably found different products. The other 2 weren't compared.", "In a random 44 steps with a whole barrier, a harder search from another seed moved that by a mean 0.04 eV (3%), and lowered no highest saddle by over 0.05 eV, but in two it found only a barrier 0.3 or 0.5 eV (5 or 48%) higher. Of eight with a partial or stray path, it lowered one by 1.05 eV (75% of those barriers' mean). Of 11 with no barrier, it gave a saddle in one. ", "Energies are electronic ones, extrapolated to no smearing, with no zero-point, thermal or entropy terms and no spin–orbit coupling. They hold for this slab and coverage, and the slab's size wasn't varied for this case."], "reacting_bonds": {"mechanism_searched": "The molecule's F is drawn towards Ga, but may end elsewhere. Its H is drawn towards N, but may end elsewhere.", "site_and_mechanism": "over two atoms that aren't bonded", "bonds_to_break": ["F97–H98"], "pairs_that_the_search_drew_together": ["Ga85–F97", "N96–H98"]}, "outcome": "No barrier was found along this path. DFT followed it downhill to the reacted state. It starts 0.31 eV below the reactants apart, with the gas's nearest atom 2.7 Å from one of the surface's.", "values": [{"quantity": "barrier from the path's start to its end", "definition": "No saddle was found, in r²SCAN+rVV10. The other methods didn't test that.", "eV": {"r²SCAN+rVV10": 0.0}}, {"quantity": "reaction energy", "definition": "The energy of the path's end less that of the reactants apart. It's negative where the step releases energy. The product is the minimum in which this path ends, and may not be the lowest.", "eV": {"r²SCAN+rVV10": -2.79, "HSE06-D3(BJ)": -2.73, "rev-vdW-DF2": -2.54, "RPBE": -2.25}, "agreement": "The slab's 3 methods with dispersion agree on the sign, and span 0.25 eV, or 9% of r²SCAN+rVV10's value. RPBE, without dispersion, has the same sign as r²SCAN+rVV10.", "zero_point_term_to_add_eV": {"r²SCAN+rVV10": 0.12}}], "notes": ["A separate search over sites and conformers found no product of this equation alone that lies more than 0.05 eV below this path's."], "states": {"about": "All of these are r²SCAN+rVV10's, unless a key names another method. An atom's number is its place in the cell, and a bonded neighbour is any atom within about 1.3 times the sum of the covalent radii, which at a saddle can be a mere contact. Energies count from the surface before the step, with any arriving gas far away. Stiff vibrations are the harmonic ones above 1300 cm⁻¹, of the atoms around the reacting bonds alone. A slab's gap and edges are those of the whole thin slab at its k-points, surface states and underside included, so they aren't the material's own. Where a molecule has no bound empty level, its LUMO is a state of its box. The dipole is the whole cell's, and is positive where its positive end is on top. Bader's charges are from VASP's smooth valence density, in basins that critic2 found, and in tests lay up to 0.23 e from those of our DFT code (about 6% of Si's, and 10% of H's). ", "in_order": [{"state": "the surface before the step", "is": "a minimum", "bonded_neighbours_Å": {"Ga85": "N91 1.81, N79 1.90, N81 1.90", "N96": "Ga90 1.81, Ga77 1.89, Ga74 1.89"}, "bader_charges_e": {"Ga85": 1.5, "N96": -1.53}, "gap_eV": {"r²SCAN+rVV10": 1.92, "HSE06-D3(BJ)": 2.82}, "band_edges_from_the_vacuum_eV": {"r²SCAN+rVV10": {"highest_filled": -5.88, "lowest_empty": -3.96}, "HSE06-D3(BJ)": {"highest_filled": -6.32, "lowest_empty": -3.5}}, "dipole_e_Å": -0.02}, {"state": "the arriving gas", "is": "a molecule of HF", "lengths_Å": {"F97–H98": 0.92}, "stiff_vibrations_per_cm": [4055], "bonded_neighbours_Å": {"F97": "H98 0.92", "H98": "F97 0.92"}, "bader_charges_e": {"F97": -0.77, "H98": 0.77}, "homo_lumo_gap_eV": {"r²SCAN+rVV10": 9.72, "HSE06-D3(BJ)": 10.73}}, {"state": "the path's start", "is": "no minimum, but the point from which DFT's free relaxation began, as the potential's search placed it", "energy_eV": -0.31, "lengths_Å": {"F97–H98": 0.93, "Ga85–F97": 3.73, "N96–H98": 2.68}}, {"state": "the path's end", "is": "a minimum", "energy_eV": -2.79, "lengths_Å": {"F97–H98": 2.69, "Ga85–F97": 3.79, "N96–H98": 1.02}, "stiff_vibrations_per_cm": [3430], "bonded_neighbours_Å": {"Ga85": "N91 1.82, N79 1.89, N81 1.90", "N96": "H98 1.02, Ga77 1.93, Ga74 1.94, Ga90 1.95", "F97": "Ga90 1.78", "H98": "N96 1.02"}, "bader_charges_e": {"Ga85": 1.52, "N96": -1.52, "F97": -0.75, "H98": 0.45, "sum over the atoms from the gas": -0.3}, "gap_eV": {"r²SCAN+rVV10": 1.98, "HSE06-D3(BJ)": 2.89}, "dipole_e_Å": -0.27, "other_bonds_since_the_reactants": "Ga90–F97 formed"}]}, "structures": {"about": "Positions in Å of the reacting groups and the atoms that hold them, with the vacuum along +z. The minima and saddles are r²SCAN+rVV10's. The slab is periodic in its plane, so two bonded atoms may be printed a cell apart.", "the path's start": "Ga74 -4.93 9.09 14.33; Ga77 -7.71 7.58 14.36; N79 -3.39 6.26 14.26; N81 -0.60 7.77 14.26; Ga85 -2.39 7.73 14.91; Ga90 -5.17 6.22 14.91; N91 -3.25 9.31 15.16; N96 -6.02 7.80 15.19; F97 -4.27 7.68 18.12; H98 -4.78 8.20 17.54", "the path's end": "Ga74 -4.89 9.11 14.28; Ga77 -7.76 7.55 14.28; N79 -3.41 6.26 14.25; N81 -0.60 7.76 14.25; Ga85 -2.39 7.71 14.90; Ga90 -5.09 6.06 15.17; N91 -3.24 9.30 15.15; N96 -6.02 7.77 15.11; F97 -4.93 5.74 16.91; H98 -6.14 8.00 16.10"}, "run_times": ["search for the step's paths with the learned potential PET-MAD and D3(BJ) (98 atoms): 752 s on 16 vCPUs (AMD EPYC).", "starts for a second search with the learned potential PET-MAD and D3(BJ) (98 atoms): 268 s on 8 vCPUs (AMD EPYC).", "searches for saddles and their ends with a learned potential, and not DFT (98 atoms): 14 s on one shared H100.", "r²SCAN+rVV10 relaxation in VASP, with the learned potential PET-MAD choosing the steps (96 atoms): 570 s on 16 vCPUs (AMD EPYC).", "r²SCAN+rVV10 single point in VASP, after a rough start in RPBE, 5 runs (96 to 98 atoms): 233 to 567 s each on 32 vCPUs (AMD EPYC, Intel Xeon).", "r²SCAN+rVV10 relaxation of a molecule in VASP, with the learned potential PET-MAD choosing the steps (2 atoms): 112 s on 8 vCPUs (AMD EPYC).", "r²SCAN+rVV10 single point of a molecule in VASP, after a rough start in RPBE (2 atoms): 94 s on 8 vCPUs (AMD EPYC).", "r²SCAN+rVV10 search for saddles and their ends in VASP, with the learned potential PET-MAD choosing the steps (98 atoms): 1,734 s on 32 vCPUs (AMD EPYC).", "search for the lowest product with the learned potential PET-MAD and D3(BJ) (98 atoms): 227 s on 16 vCPUs (AMD EPYC).", "r²SCAN+rVV10 relaxation in VASP, with the learned potential PET-MAD choosing the steps, 2 runs (98 atoms): 501 to 594 s each on 32 vCPUs (AMD EPYC, Intel Xeon).", "rev-vdW-DF2 single point of a molecule in VASP, after a rough start in RPBE (2 atoms): 34 s on 8 vCPUs (AMD EPYC).", "RPBE single point of a molecule in VASP, after a rough start in RPBE (2 atoms): 20 s on 8 vCPUs (AMD EPYC).", "HSE06-D3(BJ) single point of a molecule in VASP, after a rough start in RPBE (2 atoms): 30 s on 8 vCPUs (AMD EPYC).", "rev-vdW-DF2 single point in VASP, after a rough start in RPBE, 2 runs (96 to 98 atoms): 558 to 582 s each on 16 vCPUs (Intel Xeon).", "RPBE single point in VASP, after a rough start in RPBE, 2 runs (96 to 98 atoms): 292 to 303 s each on 16 vCPUs (Intel Xeon).", "HSE06-D3(BJ) single point in VASP, after a rough start in RPBE, 2 runs (96 to 98 atoms): 665 to 847 s each on 32 vCPUs (AMD EPYC, Intel Xeon).", "r²SCAN+rVV10 force constants by finite differences in VASP, 2 runs (96 to 98 atoms): 3,983 to 7,450 s each on 32 vCPUs (AMD EPYC, Intel Xeon).", "r²SCAN+rVV10 force constants by finite differences in VASP (2 atoms): 263 s on 8 vCPUs (AMD EPYC)."]}